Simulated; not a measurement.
{"formula": "Pa(SO4)2Br", "space_group": "P-3m1", "property": "relaxed structure and formation energy", "method": {"name": "r²SCAN", "program": "dft", "known_error": "On compounds of Pa to Cm in our tests, with or without rVV10, it missed over 50 measured formation enthalpies by 0.07 to 0.08 eV per atom and 147 volumes by 2.2% on average. Its competing phases and elements may have used any of our builds. Put on one zero, their energies agreed within 0.13 meV per atom in nine of ten, but about one magnetic run in fifty ended in another state."}, "notes": ["A learned potential took the relaxation's first steps, and DFT finished it. No distortion of lower symmetry was looked for, except any that an order of spins or orbitals brings, so the crystal may be unstable against one.", "The values with spin–orbit coupling rest on a further run, with no atom moved. All the others leave it out. With Pa to Cm we haven't tested the coupling's effect on the formation energy against measurement, and it can differ much between functionals and between programs.", "The hull is built from a list of measured and predicted phases of these elements, in the same method. Most of those were relaxed by a learned potential and then loosely by DFT, which in a few left the potential's cell as it was.", "In our tests the cohesive energies of Th to Cm missed by up to 1 eV per atom.", "A label such as O1 counts that element's sites, in the structure's order.", "Our list of phases has no other structure of this formula, so none was compared.", "Few compounds of Pa have been made, so a missing competing phase is likelier than usual.", "Protactinium has no stable isotope, so this crystal is radioactive.", "Where empty 5f levels set the gap, that in r²SCAN can be far narrower than a hybrid functional's, and we haven't tested it against measurement.", "With spin–orbit coupling a gap in r²SCAN is usually too narrow, so it needn't be nearer the real one than the gap without."], "structure": {"cell": {"a": 6.026, "c": 5.859}, "sites": [["Pa", "1a", 0, 0, 0], ["S", "2d", "1/3", "2/3", 0.2341], ["Br", "1b", 0, 0, 0.5], ["O", "2d", "1/3", "2/3", 0.4764], ["O", "6i", 0.2017, 0.7983, 0.1336]], "relaxed_in": "r²SCAN", "before_relaxation": {"source": "a calculated one from the Alexandria database", "space_group": "P-3m1", "cell": {"a": 6.065, "c": 5.921}, "sites": [["Pa", "1a", 0, 0, 0], ["S", "2d", "1/3", "2/3", 0.2331], ["Br", "1b", 0, 0, 0.5], ["O", "2d", "1/3", "2/3", 0.4742], ["O", "6i", 0.2015, 0.7985, 0.1332]]}}, "values": {"formation_energy_eV_per_atom": -1.901, "energy_above_hull_meV_per_atom": 0, "cohesive_energy_eV_per_atom": 4.93, "band_gap_eV": 1.69, "gap_is_direct": false, "least_direct_gap_eV": 1.74, "density_g_per_cm3": 4.53, "volume_Å3_per_atom": 15.35, "magnetic_order": "none", "formation_energy_with_spin_orbit_eV_per_atom": -1.908, "band_gap_with_spin_orbit_eV": 1.45, "least_direct_gap_with_spin_orbit_eV": 1.45, "dimensions_of_bonding": 3, "is_polar": false, "nearest_neighbours_Å": {"S–O": 1.42, "Pa–O": 2.25, "Pa–Br": 2.93}, "neighbours": {"Pa": "6 O at 2.25 Å and 2 Br at 2.93 Å [PaO₆Br₂ cube]", "S": "4 O (1 at 1.42 and 3 at 1.49 Å)", "Br": "2 Pa at 2.93 Å (180° apart)", "O1": "1 S at 1.42 Å", "O2": "1 S at 1.49 Å and 1 Pa at 2.25 Å"}, "lowest_mixture_of_other_formulas": [{"formula": "Pa2O2(SO4)3", "space_group": "Pna2_1", "share_of_atoms": 0.679, "formation_energy_eV_per_atom": -2.216, "structure_is_by_analogy": true}, {"formula": "Pa(SO4)3", "space_group": "P6_3/m", "share_of_atoms": 0.191, "formation_energy_eV_per_atom": -1.774, "structure_is_from": "Alexandria"}, {"formula": "SOBr2", "space_group": "Pca2_1", "share_of_atoms": 0.095, "formation_energy_eV_per_atom": -0.438, "structure_is_from": "the Materials Project"}, {"formula": "Br2", "share_of_atoms": 0.036}], "energy_above_that_mixture_meV_per_atom": -17}, "notes_on_the_results": {"notes": ["Through its 2 Br and 6 O, Pa shares corners with 2 Pa and 6 S. Through its 4 O, S shares corners with 3 Pa.", "The formation energy is relative to tetragonal Pa, orthorhombic S₈, solid Br₂ and O₂ molecules.", "The relaxed crystal is itself among the listed phases, one from Alexandria.", "No moments survive from a start with parallel spins.", "The band gap is indirect, from L to A. The least direct gap lies at L."]}, "run_times": {"relaxation_and_ground_state": ["The learned potential PET-MAD, first guess at the structure, which DFT may not use (12 atoms): 13 s on 4 vCPUs (AMD EPYC).", "r²SCAN single point, 3 runs (12 atoms): from 5 s (48 k-points) to 14 s (252 k-points) on 4 vCPUs, summing to 33 s.", "r²SCAN relaxation (12 atoms, 4×4×4 k-mesh, 6 steps): 10 s on 4 vCPUs (AMD EPYC).", "r²SCAN single point with band energies, 3 runs (12 atoms, 4×4×4 k-mesh): from 11 s (bands at 29 k-points) to 16 s (bands at 59 k-points) on 4 vCPUs (Intel Xeon), summing to 40 s.", "r²SCAN+SOC single point with band energies, 2 runs (12 atoms, 48 k-points): 9 s (bands at 8 k-points) and 11 s (with a search for the band edges over many further k-points) on 16 vCPUs (Intel Xeon).", "Together these used 12 vCPU-minutes."]}}